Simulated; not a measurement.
{"material": "amorphous Hf₃₆La₂₇Al₂₀Lu₁₇ oxynitride with 11% N", "family": "amorphous high-κ oxides", "design": {"base": "Hf", "second": "Lu", "second_percent": 17, "third": "Al", "third_percent": 20, "fourth": "La", "fourth_percent": 27, "nitrogen": 11}, "nominal_atomic_percent": {"Al": 7.71, "Hf": 13.89, "La": 10.41, "Lu": 6.56, "N": 6.76, "O": 54.67}, "method": "One cell of this glass, which learned potentials quenched from the melt and DFT then relaxed. One cell's values scatter about the glass's. Springs kept the hot anions from pairing. So fast a quench leaves more disorder than a real glass has, and the composition may really crystallise or unmix. VASP then calculated the cells in r²SCAN+rVV10 at one k-point, without spin. A cell counts as relaxed if no force is over 0.15 eV/Å. A learned potential proposes how the ions follow a strain or a field, and directions in which it slides are pinned. That can leave one cell's modulus a fifth too high. The moduli are Voigt's averages, an upper bound. Neighbours are counted within 1.32 times the cation's usual distance to its three nearest anions, and their means are over the cations. The mean bond length averages each kind of bond's median. The formation energy is from the elements' crystals and molecules, whose runs had their own cutoff and k-meshes, with no correction. The electrons' responses are plain r²SCAN's. The spectrum is of independent electrons on a finer mesh, with the empty bands raised by HSE06's shift. Tauc's line is fitted where α is 30,000 to 200,000 per cm, and no gap is given where it ends well below the cells' lowest transitions. The index is at 633 nm, from ε∞ in a finite field, with that spectrum's dispersion.", "check_against_measurements": {"summary": "Against measurements on dense films and bulk glasses of oxides and oxynitrides, this method's mean error, and its root-mean-square error in a change, were: density 1% low and 5% (45 cases); Young's modulus 18% low and 21% (29 cases); index 1% high and 3% (34 cases); dielectric constant κ 3% low and 37% (76 cases); Tauc gap 13% low and 23% (31 cases, and 1 with no value). Over amorphous materials of all sorts, they were 1% high and 2% for 50 bond lengths, and 1% high and 13% for 53 coordination numbers. No formation energy or thermal conductivity was compared.", "properties": {"density": {"bar": "met", "least_change_taken_as_resolved": "12%"}, "Young's modulus": {"bar": "missed, with an error in a change of 21% (23% among films), against a bar of 11% and 64% for predicting no change", "least_change_taken_as_resolved": "26%"}, "refractive index": {"bar": "missed, with an error in a change of 4.1% among films, against a bar of 3.5% and 19% for predicting no change", "least_change_taken_as_resolved": "7%"}, "dielectric constant κ": {"bar": "missed, with an error in a change of 37% (45% among films), against a bar of 15% and 90% for predicting no change", "least_change_taken_as_resolved": "57%"}, "Tauc gap": {"bar": "missed, with an error in a change of 23%, against a bar of 9% and 39% for predicting no change", "least_change_taken_as_resolved": "26%"}, "mean bond length": {"bar": "missed, with an error in a change of 2.7% among films, against a bar of 2% and 22% for predicting no change", "least_change_taken_as_resolved": "4%"}, "mean coordination number": {"bar": "missed, with an error in a change of 13% (15% among films), against a bar of 10% and 69% for predicting no change", "least_change_taken_as_resolved": "17%"}}}, "atoms_in_the_cell": {"Al": 8, "Hf": 14, "La": 10, "Lu": 7, "N": 7, "O": 55}, "density_g_per_cm3": 7.559, "youngs_modulus_gpa": 132.873, "mean_coordination": 5.974, "mean_bond_length_angstrom": 2.208, "formation_energy_ev_per_atom": -3.39, "bulk_modulus_gpa": 129.942, "shear_modulus_gpa": 49.968, "failures": [], "structure_from_the_learned_potential": {"cubic_cell_side_angstrom": 11.177, "positions_angstrom": {"Al": [[2.458, 4.192, 5.439], [0.979, 5.225, 7.426], [1.707, 6.528, 3.409], [0.864, 10.388, 10.393], [9.824, 2.761, 0.24], [10.638, 3.23, 6.4], [1.078, 8.869, 4.996], [5.308, 4.868, 0.62]], "Hf": [[5.96, 10.596, 10.164], [8.434, 1.769, 3.698], [5.752, 10.67, 2.169], [6.951, 3.374, 9.851], [8.0, 9.093, 8.087], [9.046, 8.773, 0.107], [7.786, 3.235, 6.776], [0.452, 5.832, 0.751], [5.487, 7.529, 9.088], [0.093, 8.796, 7.928], [9.485, 0.775, 9.239], [6.066, 7.633, 0.953], [6.968, 6.516, 5.9], [0.38, 3.211, 3.051]], "La": [[5.123, 3.976, 3.699], [2.571, 0.951, 4.915], [8.315, 5.28, 2.185], [11.1, 0.031, 2.011], [6.117, 10.735, 5.791], [3.346, 1.96, 0.138], [3.288, 10.089, 8.374], [9.516, 6.02, 9.084], [8.821, 9.011, 3.852], [3.666, 7.249, 6.133]], "Lu": [[3.477, 5.106, 9.256], [0.966, 1.941, 8.584], [2.794, 7.766, 10.855], [10.211, 0.254, 6.217], [2.832, 9.341, 2.57], [10.247, 6.319, 5.606], [4.373, 2.232, 7.76]], "N": [[4.771, 6.427, 10.871], [0.461, 5.16, 2.671], [9.365, 1.958, 7.474], [9.642, 8.504, 9.165], [11.003, 10.932, 8.274], [5.864, 9.376, 8.149], [0.068, 6.739, 7.544]], "O": [[5.892, 8.058, 5.267], [1.839, 5.755, 10.456], [5.891, 5.871, 2.15], [9.789, 2.273, 1.962], [2.616, 8.056, 4.201], [7.853, 10.746, 9.417], [2.718, 5.156, 7.164], [0.746, 1.771, 6.366], [4.595, 9.12, 10.533], [7.785, 4.533, 8.554], [1.31, 10.309, 3.895], [3.469, 7.444, 8.683], [0.665, 4.584, 5.737], [9.728, 0.135, 4.02], [7.179, 11.092, 3.461], [10.864, 1.902, 10.31], [2.993, 5.545, 4.395], [4.153, 11.025, 3.394], [4.059, 0.402, 6.644], [2.029, 3.015, 4.111], [7.097, 4.638, 0.23], [1.414, 8.916, 9.547], [10.168, 4.475, 0.206], [2.794, 2.982, 9.028], [6.413, 2.422, 8.047], [10.281, 7.145, 0.224], [6.999, 9.755, 0.73], [0.305, 7.393, 4.237], [1.982, 7.209, 1.693], [10.666, 9.208, 5.894], [8.325, 7.245, 7.148], [1.345, 2.025, 1.725], [8.438, 6.662, 4.419], [0.129, 3.896, 8.144], [4.697, 0.701, 9.338], [10.314, 10.523, 10.94], [10.086, 2.762, 4.557], [4.91, 8.802, 2.118], [4.345, 3.679, 1.539], [5.577, 6.32, 7.511], [3.843, 3.072, 5.813], [6.574, 4.586, 5.546], [9.803, 9.306, 1.961], [2.037, 0.428, 9.824], [4.972, 3.746, 10.149], [2.012, 9.071, 6.578], [8.237, 10.219, 6.452], [7.955, 7.508, 1.613], [7.25, 7.809, 10.177], [5.317, 0.65, 0.658], [7.296, 3.265, 2.965], [8.345, 2.137, 10.61], [1.738, 9.988, 0.817], [9.307, 4.539, 6.369], [7.331, 1.774, 5.383]]}}, "structure_relaxed_by_dft": {"cubic_cell_side_angstrom": 11.148, "positions_angstrom": {"Al": [[2.459, 4.173, 5.428], [0.996, 5.201, 7.411], [1.697, 6.5, 3.411], [0.812, 10.381, 10.292], [9.788, 2.758, 0.251], [10.614, 3.223, 6.379], [1.08, 8.85, 4.977], [5.301, 4.85, 0.617]], "Hf": [[5.953, 10.573, 10.13], [8.404, 1.747, 3.685], [5.743, 10.641, 2.147], [6.929, 3.362, 9.84], [7.974, 9.023, 8.07], [9.011, 8.753, 0.11], [7.765, 3.234, 6.769], [0.449, 5.834, 0.772], [5.449, 7.51, 9.068], [0.098, 8.763, 7.912], [9.441, 0.785, 9.23], [6.035, 7.604, 0.947], [6.952, 6.514, 5.863], [0.367, 3.194, 3.055]], "La": [[5.094, 3.951, 3.681], [2.574, 0.953, 4.877], [8.308, 5.277, 2.2], [11.066, 0.025, 1.974], [6.104, 10.701, 5.777], [3.333, 1.937, 0.129], [3.28, 10.071, 8.349], [9.534, 5.966, 9.098], [8.79, 8.998, 3.849], [3.652, 7.224, 6.125]], "Lu": [[3.453, 5.1, 9.261], [0.949, 1.938, 8.561], [2.753, 7.784, 10.837], [10.192, 0.253, 6.194], [2.812, 9.322, 2.548], [10.192, 6.337, 5.629], [4.369, 2.236, 7.747]], "N": [[4.737, 6.4, 10.832], [0.446, 5.141, 2.685], [9.367, 1.955, 7.464], [9.614, 8.453, 9.157], [11.007, 10.905, 8.302], [5.84, 9.362, 8.123], [0.108, 6.725, 7.55]], "O": [[5.919, 8.108, 5.252], [1.801, 5.752, 10.427], [5.852, 5.858, 2.143], [9.757, 2.271, 1.97], [2.611, 8.032, 4.19], [7.846, 10.687, 9.398], [2.734, 5.116, 7.135], [0.776, 1.786, 6.346], [4.586, 9.09, 10.505], [7.773, 4.521, 8.538], [1.294, 10.286, 3.877], [3.448, 7.432, 8.631], [0.671, 4.571, 5.729], [9.715, 0.123, 4.0], [7.166, 11.068, 3.443], [10.833, 1.898, 10.308], [2.987, 5.533, 4.388], [4.147, 11.036, 3.355], [4.047, 0.402, 6.611], [2.028, 3.018, 4.1], [7.089, 4.645, 0.228], [1.41, 8.892, 9.505], [10.132, 4.471, 0.214], [2.779, 2.986, 9.016], [6.424, 2.392, 8.044], [10.225, 7.115, 0.241], [6.982, 9.721, 0.717], [0.306, 7.372, 4.236], [1.96, 7.192, 1.7], [10.642, 9.167, 5.882], [8.356, 7.218, 7.075], [1.353, 2.001, 1.741], [8.404, 6.632, 4.369], [0.115, 3.906, 8.139], [4.681, 0.703, 9.311], [10.256, 10.506, 10.913], [10.059, 2.73, 4.567], [4.883, 8.785, 2.098], [4.332, 3.659, 1.526], [5.584, 6.333, 7.467], [3.856, 3.063, 5.779], [6.561, 4.578, 5.533], [9.777, 9.272, 1.962], [2.038, 0.431, 9.803], [4.962, 3.725, 10.128], [2.015, 9.063, 6.544], [8.228, 10.187, 6.459], [7.922, 7.488, 1.607], [7.227, 7.782, 10.124], [5.32, 0.661, 0.645], [7.273, 3.246, 2.958], [8.312, 2.119, 10.604], [1.717, 9.936, 0.771], [9.288, 4.522, 6.348], [7.323, 1.759, 5.383]]}}, "run_times": ["melt and quench on the learned potential PET-MAD-S 1.6 (with VASP's single points, to correct its pressure), 6 runs (99 to 101 atoms): 7,133 to 8,996 s each on 4 vCPUs (AMD EPYC).", "r²SCAN+rVV10 relaxation in VASP, 6 runs (99 to 101 atoms): 2,982 to 6,614 s each on 16 vCPUs (AMD EPYC).", "r²SCAN response to a field in VASP, 4 runs (99 to 101 atoms): 1,639 to 5,977 s each on 16 vCPUs (AMD EPYC, Intel Xeon).", "r²SCAN+rVV10 force constants in VASP, 4 runs (99 to 101 atoms): 990 to 2,693 s each on 16 vCPUs (AMD EPYC).", "r²SCAN+rVV10 elastic constants in VASP, 6 runs (99 to 101 atoms): 1,784 to 3,655 s each on 16 vCPUs (AMD EPYC, Intel Xeon).", "HSE06 levels in VASP, 4 runs (99 to 101 atoms): 401 to 785 s each on 16 vCPUs (AMD EPYC, Intel Xeon).", "r²SCAN optical spectrum in VASP, 4 runs (99 to 101 atoms): 1,084 to 1,479 s each on 16 vCPUs (AMD EPYC, Intel Xeon)."]}